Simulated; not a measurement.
{"formula": "BaCuSb2Te4", "space_group": "Cmcm", "property": "plasma frequency and Fermi velocity", "method": {"name": "r²SCAN+rVV10", "program": "The DFT code and BoltzTraP2 26.3.1", "known_error": "In our tests on 28 metals, its plasma frequencies missed the measured ones by 13% in the median and were mostly too high, most of all in the magnets Fe and FeSn, at 1.7 and 2.6 times the measured."}, "notes": ["BoltzTraP2 interpolated the bands from 220 irreducible k-points. The sums over the Fermi surface are at 300 K, without spin–orbit coupling. The plasma frequency is Drude's, unscreened. All electrons are taken to have one mean free path λ, which isn't calculated. Correlations that make electrons heavier are left out."], "structure": {"cell": {"a": 4.675, "b": 14.115, "c": 15.261}, "sites": [["Ba", "4c", 0, 0.1147, 0.25], ["Cu", "4c", 0, 0.8521, 0.25], ["Sb", "8f", 0, 0.3693, 0.0525], ["Te", "4a", 0, 0, 0], ["Te", "4c", 0, 0.4321, 0.25], ["Te", "8f", 0, 0.2665, 0.6142]], "relaxed_in": "r²SCAN+rVV10", "starting_structure": "a calculated one from the Alexandria database"}, "values": {"plasma_frequency_eV": 2.81, "rms_fermi_velocity_1e5_m_per_s": 7.19, "resistivity_times_mean_free_path_1e-16_ohm_m2": 49.0, "lowest_plasma_frequency_eV": 0.69, "highest_plasma_frequency_eV": 4.33, "resistivity_times_mean_free_path_along_best_axis_1e-16_ohm_m2": 22.0, "resistivity_times_mean_free_path_along_worst_axis_1e-16_ohm_m2": 477}, "ground_state": {"method": "r²SCAN+rVV10", "program": "dft", "energy_above_hull_meV_per_atom": 105, "magnetic_order": "none"}, "notes_on_the_results": {"notes": ["The plasma frequency is 4.33 eV along a, 2.10 along b and 0.69 along c, with a root mean square of 2.81. On their own k-mesh, these sums have 0.18 states per eV and atom at the Fermi level.", "The resistivity times λ is 22.0 × 10⁻¹⁶ Ω m² along a, 73.6 along b and 477 along c, with a harmonic mean of 49.0."]}, "run_times": {"this_property": ["r²SCAN+rVV10 single point with band energies, 5 runs (16 atoms, 96 k-points): from 30 s (bands at 40 k-points) to 1.8 min (bands at 320 k-points) on 16 vCPUs, summing to 4.8 min.", "BoltzTraP2, band interpolation and Boltzmann transport, 3 runs (16 atoms): from 3 s (6 bands, 40 irreducible k-points) to 4 s (5 bands, 220 irreducible k-points) on 4 vCPUs (AMD EPYC), summing to 10 s.", "Together these used 77 vCPU-minutes."]}}